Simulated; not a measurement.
{"formula": "SiO2", "space_group": "I-43m", "property": "relaxed structure and formation energy", "method": {"name": "r²SCAN", "program": "dft", "known_error": "On oxides and halides in our tests, it missed measured formation enthalpies by 0.07 eV per atom and volumes by 1% on average. Its competing phases and elements may have used any of our builds. Put on one zero, their energies agreed within 0.13 meV per atom in nine of ten, but about one magnetic run in fifty ended in another state."}, "notes": ["The hull is built from a list of measured and predicted phases of these elements, in the same method. Most of those were relaxed by a learned potential and then loosely by DFT, which in a few left the potential's cell as it was.", "The formation energy is relative to diamond Si and O₂ molecules.", "The gap in r²SCAN is typically 20 to 30% too narrow, by our tests."], "structure": {"cell": {"a": 8.774}, "sites": [["Si", "12d", 0.25, 0.5, 0], ["O", "24g", 0.1452, 0.1452, 0.4597]], "relaxed_in": "r²SCAN", "before_relaxation": {"source": "a calculated one from the Materials Project", "space_group": "I-43m", "cell": {"a": 8.917}, "sites": [["Si", "12d", 0.25, 0.5, 0], ["O", "24g", 0.1471, 0.1471, 0.4845]]}}, "values": {"formation_energy_eV_per_atom": -3.006, "energy_above_hull_meV_per_atom": 16, "cohesive_energy_eV_per_atom": 6.46, "band_gap_eV": 6.52, "gap_is_direct": false, "least_direct_gap_eV": 6.68, "density_g_per_cm3": 1.77, "volume_Å3_per_atom": 18.76, "magnetic_order": "none", "dimensions_of_bonding": 3, "is_polar": false, "nearest_neighbours_Å": {"Si–O": 1.61}, "neighbours": {"Si": "4 O at 1.61 Å [SiO₄ tetrahedron]", "O": "2 Si at 1.61 Å (149° apart)"}, "shortest_distances_of_other_pairs_Å": {"Si–Si": 3.1}, "lowest_mixture_of_other_formulas": [{"formula": "Si6O13", "space_group": "C2/m", "share_of_atoms": 0.745, "formation_energy_eV_per_atom": -2.693, "structure_is_from": "the Materials Project"}, {"formula": "Si5O8", "space_group": "P1", "share_of_atoms": 0.255, "formation_energy_eV_per_atom": -2.453, "structure_is_from": "the Materials Project"}], "energy_above_that_mixture_meV_per_atom": -374}, "measured": ["Measured on SiO2 (quartz, P3121): band gap 9.0 eV (approximate).", "Measured on SiO2 (amorphous, fused silica): band gap 9.0 eV (298 K).", "Measured on SiO2 (phase not stated): band gap 9.0 eV (indirect).", "Measured on SiO2 (phase not stated): cohesive energy 6.25 eV per atom (from heats of formation and atomization).", "Measured on SiO2 (α-quartz, P3121): cohesive energy 1857 kJ/mol (298 K, atomisation enthalpy at 25 °C).", "Measured on SiO2 (phase not stated): cohesive energy 433 kcal/mol.", "Measured on SiO2 (amorphous, fused quartz): density 2200 kg/m³, or 2.2 g/cm³ (298 K).", "Measured on SiO2 (α-tridymite): density 2.26 g/cm³.", "Measured on SiO2 (phase not stated): density 2.65 g/cm³ (crystalline).", "Measured on SiO2 (crII): formation enthalpy -910.7 kJ/mol (298.15 K, crystalline, low-temperature phase).", "Measured on SiO2 (alpha, P3121): formation enthalpy -910.94 kJ/mol (298 K).", "Measured on SiO2 (phase not stated): formation enthalpy -217.7 kcal/mol (298 K, crystalline).", "Measured on SiO2 (P42/mnm): optical gap 8.75 eV (single crystal, 290 K, optical absorption threshold).", "Measured on SiO2 (P3221): volume 13.03 Å³/atom (diffraction).", "Measured on SiO2 (P3121): volume 12.58 Å³/atom (diffraction).", "Measured on SiO2 (P3221): volume 12.57 Å³/atom (diffraction)."], "notes_on_the_results": {"notes": ["DFT reaches this structure both by itself and after a learned potential has taken the relaxation's first steps. No distortion of lower symmetry was looked for, except any that an order of spins or orbitals brings, so the crystal may be unstable against one.", "Through its 4 O, Si shares corners with 4 Si (Si–O–Si 149°).", "The crystal lies 16 meV per atom above another structure of this formula, a measured one (COD 9005017) in space group P3_221. That structure has a formation energy of −3.021 eV per atom and 12.6 Å³ per atom, and is listed with 9 atoms in its primitive cell. On its own mesh of k-points, that structure's gap is 6.6 eV in r²SCAN.", "No moments survive from a start with parallel spins.", "The band gap is indirect, from H to Γ. The least direct gap lies at Γ."]}, "run_times": {"relaxation_and_ground_state": ["The learned potential PET-MAD, first guess at the structure, which DFT may not use (18 atoms): 14 s on 4 vCPUs (AMD EPYC).", "r²SCAN single point, 3 runs (18 atoms): from 9 s (5×5×5 k-mesh) to 15 s (3×3×3 k-mesh, spin-polarised) on 4 vCPUs (AMD EPYC), summing to 36 s.", "r²SCAN relaxation, 3 runs (18 atoms, 3×3×3 k-mesh): from 12 s (2 steps) to 22 s (11 steps) on 4 vCPUs (AMD EPYC), summing to 48 s.", "r²SCAN single point with band energies, 2 runs (18 atoms, 3×3×3 k-mesh): 8 s (bands at 4 k-points) and 14 s (bands at 20 k-points) on 4 vCPUs (AMD EPYC).", "Together these used 8.0 vCPU-minutes."]}}